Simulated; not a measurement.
{"material": "amorphous SiO₂/largely crystalline HfO₂ with an oxide layer of 75% Tm and 25% C", "family": "dipole layers between amorphous silica and largely crystalline hafnia", "design": {"dopant": "Tm", "codopant": "C", "share": 25}, "added_cations_1e14_per_cm2": {"C": 1.81, "Tm": 5.44}, "method": "Learned potentials made this structure. NEP89 quenched the two films, and PET-MAD relaxed them, and then, with every mass set to 25 u, melted the middle of the stack at 5000 K, held it at 3200 K for 4.5 ps, cooled it to 1400 K in 9 ps and then to 100 K, and relaxed it. r²SCAN in our DFT code at 500 eV (PAW, Γ point, dipole correction) then relaxed it for up to 12 steps, towards 0.12 eV/Å. Atoms tagged 0 stayed where the potentials put them, and those tagged 2 moved as one body. The undoped stacks' and crystalline oxides' values were calculated beforehand in our DFT code, with the same PAW files. A threshold shift is the vacuum step of a blank, which is the same stack with a layer of HfO₂, less this stack's. The learned potential is poor for open 4f shells, so it melted Lu in place of Tm, and only the DFT relaxation tells the two apart. There Tm is trivalent, with its 4f electrons held in the core, so their levels are left out of the gap. In trials with C alone, no chain of bonds joined the silica to the hafnia in 12 of 16 cells. The shift of such a cell is that of two separate faces with the oxide between them, and not of a bonded gate stack. About half of the carbon was free CO₂.", "check_against_measurements": "This method missed its check: for six elements, differences between mean shifts were 0.32 V off, where 0.25 was allowed and predicting no change gives 0.44. That supports a large change's direction, and not its size. The other quantities are unchecked. No measured shift was compared for C. No measured shift was compared for Tm.", "limits": "There is no silicon channel, gate metal or fixed charge, and the layer was put at the interface by hand. The potentials have no explicit long-range electrostatics. PET-MAD's energies favour large dipoles more than r²SCAN's do, so it probably exaggerates differences between layers. The slab's free faces can set its gap. The melt's height is fixed by an assumed volume for each oxide, which the added thickness mostly repeats.", "note": "This is one small glass. Its step scatters from glass to glass by 0.6 to 1.2 V, depending on the layer, so only the mean of many is a prediction. A state's shares are as our DFT code divides it among the atoms, and another division would give other shares.", "caution": "Some of these results are doubtful; see the notes after them.", "zero_of_the_shifts": "The blank only adds HfO₂ to HfO₂, which should shift nothing, yet its vacuum step lies 0.26 ± 0.05 V from that of the stack with no layer, for an unknown cause. So the zero of these shifts is unsure by about that much, and those from the blank were mostly more negative than the measured ones.", "threshold_shift_of_all_cells_V": {"mean": -0.318, "standard_error": 0.092, "cells": 124, "mean_from_the_stack_with_no_layer": -0.047}, "r2SCAN": {"vacuum_step_hafnia_less_silica_eV": -2.251, "slab_gap_eV": 4.035, "highest_filled_state_shares": {"O": 0.95, "Si": 0.03, "Hf": 0.0, "Tm": 0.02, "C": 0.0}, "lowest_empty_state_shares": {"O": 0.39, "Si": 0.0, "Hf": 0.61, "Tm": 0.0, "C": 0.0}, "threshold_shift_V": 0.731, "largest_force_left_eV_per_angstrom": 0.089, "dopants": {"C": {"effective_coordination_number": 2.47, "oxygen_bond_angstrom": 1.222, "share_of_its_oxygens_on_Si": 0.0, "share_of_its_oxygens_on_Hf": 0.4}, "Tm": {"effective_coordination_number": 5.15, "oxygen_bond_angstrom": 2.194, "share_of_its_oxygens_on_Si": 0.41, "share_of_its_oxygens_on_Hf": 0.55}}, "Si_O_Si_bridges": 41, "oxygens_on_one_Si": 14, "O_O_bonds": 0}, "structure_from_the_learned_potentials": {"cell_angstrom": [10.5, 10.5, 30.0], "elements": "O Si O Si O O O Si O O Si Si O O Si Si O Si O Si O O O O O O Si O O Si Si O Si O O O O O O O O O Si O Si Si Si Si O O O O O O O O Si Si O O O O Si Si O O Si O O O O Si O O Hf O Hf O O O O O O O Hf Hf O Hf O O O O O O O O O O O Hf O Hf O O O Hf Hf O Hf O Hf O O O O Hf O O O O O Hf Hf Hf O Hf O Hf O O O O O Hf Hf O Hf Hf Hf O Hf O Hf O O O Tm O Tm O Tm C O Tm O O O O C O O O Tm O Tm", "tags": "100110101110011100010110001110011100100000011001011110001000101100111110121121111111111222122111222222212111222122212121222111112221211222211122111111111111111111111", "positions_angstrom": [[4.659, 1.751, 13.15], [8.084, 5.656, 6.861], [2.458, 1.23, 8.057], [0.594, 1.382, 12.401], [3.931, 4.048, 11.832], [4.621, 7.228, 5.766], [2.511, 2.797, 10.096], [8.967, 0.831, 7.445], [6.191, 4.967, 11.71], [8.337, 6.9, 10.709], [2.482, 3.378, 11.584], [7.81, 8.662, 7.062], [7.625, 8.585, 8.696], [2.806, 5.354, 18.273], [4.724, 5.578, 11.624], [7.929, 8.367, 10.254], [8.011, 5.58, 8.489], [2.859, 3.557, 6.028], [8.404, 7.239, 6.534], [10.084, 6.664, 17.206], [5.014, 1.647, 7.504], [8.652, 7.426, 17.412], [10.013, 2.622, 12.257], [6.356, 9.006, 6.43], [0.539, 3.223, 8.226], [4.599, 8.04, 8.229], [4.97, 0.243, 12.834], [9.334, 4.596, 10.769], [1.223, 3.06, 17.148], [5.016, 5.669, 6.18], [3.93, 6.607, 8.656], [6.464, 8.552, 10.92], [1.254, 7.38, 9.534], [1.968, 5.814, 15.032], [9.648, 1.973, 6.497], [4.716, 5.544, 7.758], [0.636, 0.5, 11.03], [10.43, 6.488, 9.213], [6.643, 5.344, 6.096], [5.637, 10.237, 9.019], [2.336, 6.854, 8.413], [2.965, 3.714, 7.639], [6.07, 1.26, 8.651], [5.93, 2.253, 9.886], [4.121, 9.34, 15.397], [10.417, 3.417, 6.707], [4.815, 8.59, 6.7], [0.404, 6.022, 14.494], [9.85, 0.458, 8.74], [9.131, 9.371, 10.675], [5.083, 9.82, 14.171], [2.038, 2.158, 12.541], [1.339, 4.511, 11.62], [3.967, 4.629, 5.433], [7.546, 1.38, 8.004], [0.984, 8.976, 9.305], [5.585, 9.863, 10.646], [3.644, 0.997, 6.915], [3.87, 9.921, 6.485], [9.304, 4.615, 6.476], [5.562, 2.594, 16.173], [1.226, 3.705, 5.724], [9.043, 5.829, 9.746], [10.289, 4.212, 12.023], [8.76, 9.914, 6.658], [3.258, 1.998, 5.668], [10.428, 10.053, 9.93], [1.719, 7.29, 11.052], [4.203, 9.799, 11.622], [6.281, 0.414, 11.781], [4.187, 6.53, 12.792], [2.073, 2.758, 8.592], [0.966, 7.552, 17.009], [3.164, 9.125, 22.745], [8.269, 3.823, 18.795], [8.159, 7.866, 20.831], [1.412, 8.011, 23.031], [1.546, 7.852, 20.851], [1.394, 5.35, 20.476], [6.914, 5.224, 18.208], [6.928, 9.208, 16.679], [8.35, 2.617, 20.89], [3.244, 2.836, 19.001], [10.091, 8.301, 19.263], [3.15, 1.44, 20.393], [3.162, 6.629, 20.328], [4.864, 7.713, 20.931], [10.163, 0.098, 24.133], [8.412, 4.195, 24.56], [4.91, 4.195, 24.567], [9.883, 5.91, 15.77], [8.414, 1.389, 24.508], [1.415, 9.449, 24.557], [2.687, 8.958, 14.734], [6.583, 2.727, 18.972], [10.281, 5.566, 18.417], [10.162, 9.125, 22.744], [8.411, 9.447, 24.559], [4.912, 6.638, 24.51], [3.164, 5.345, 24.136], [10.16, 1.348, 22.549], [3.164, 0.094, 24.136], [1.409, 6.639, 24.502], [4.93, 2.102, 20.956], [1.408, 1.391, 24.506], [10.067, 1.463, 20.544], [10.197, 6.573, 20.386], [10.161, 2.974, 19.207], [6.663, 0.096, 24.136], [3.165, 3.875, 22.745], [8.411, 2.76, 23.034], [8.57, 0.133, 20.226], [6.658, 3.876, 22.746], [3.164, 1.348, 22.554], [4.913, 9.446, 24.563], [1.511, 3.925, 18.949], [6.657, 6.599, 22.554], [3.351, 10.233, 19.424], [6.66, 9.127, 22.744], [4.863, 5.287, 20.117], [10.162, 6.597, 22.549], [8.411, 8.01, 23.033], [6.661, 5.344, 24.138], [10.436, 1.664, 17.386], [3.296, 7.807, 18.492], [8.129, 8.964, 19.064], [8.763, 2.769, 17.154], [4.77, 9.28, 18.328], [1.415, 4.197, 24.559], [3.164, 6.598, 22.552], [4.916, 1.389, 24.512], [6.228, 10.232, 19.344], [8.414, 6.636, 24.503], [3.074, 6.478, 16.622], [6.562, 6.408, 20.377], [10.164, 3.873, 22.744], [4.912, 8.008, 23.035], [1.414, 2.759, 23.032], [10.163, 5.345, 24.132], [4.8, 5.46, 16.596], [6.755, 1.346, 20.406], [0.821, 10.438, 16.73], [4.912, 2.758, 23.036], [6.661, 1.35, 22.552], [0.689, 0.634, 19.152], [8.633, 10.363, 17.48], [4.915, 4.123, 18.312], [6.329, 7.731, 18.742], [6.579, 6.833, 16.815], [1.452, 2.468, 20.929], [5.928, 2.894, 11.809], [6.17, 2.865, 15.227], [8.432, 5.376, 20.342], [1.402, 9.207, 18.502], [4.136, 10.288, 16.715], [4.63, 7.934, 16.164], [8.696, 9.622, 15.367], [0.508, 7.509, 13.845], [8.089, 9.741, 16.452], [0.329, 0.454, 13.652], [4.262, 6.199, 10.186], [10.181, 5.018, 13.428], [0.414, 9.413, 14.964], [6.789, 3.171, 14.294], [2.534, 7.706, 12.843]]}, "structure_after_r2SCAN": {"cell_angstrom": [10.5, 10.5, 30.0], "elements": "O Si O Si O O O Si O O Si Si O O Si Si O Si O Si O O O O O O Si O O Si Si O Si O O O O O O O O O Si O Si Si Si Si O O O O O O O O Si Si O O O O Si Si O O Si O O O O Si O O Hf O Hf O O O O O O O Hf Hf O Hf O O O O O O O O O O O Hf O Hf O O O Hf Hf O Hf O Hf O O O O Hf O O O O O Hf Hf Hf O Hf O Hf O O O O O Hf Hf O Hf Hf Hf O Hf O Hf O O O Tm O Tm O Tm C O Tm O O O O C O O O Tm O Tm", "tags": "100110101110011100010110001110011100100000011001011110001000101100111110121121111111111222122111222222212111222122212121222111112221211222211122111111111111111111111", "positions_angstrom": [[4.561, 1.84, 13.033], [8.084, 5.656, 6.861], [2.458, 1.23, 8.057], [0.573, 1.395, 12.319], [3.83, 4.175, 11.863], [4.621, 7.228, 5.766], [2.584, 2.799, 10.082], [8.967, 0.831, 7.445], [6.089, 5.099, 11.836], [8.354, 6.907, 10.712], [2.432, 3.428, 11.545], [7.81, 8.662, 7.062], [7.625, 8.585, 8.696], [2.364, 5.501, 18.011], [4.618, 5.692, 11.683], [7.935, 8.373, 10.254], [8.011, 5.58, 8.489], [2.859, 3.557, 6.028], [8.404, 7.239, 6.534], [9.646, 6.828, 16.858], [5.014, 1.647, 7.504], [8.202, 7.512, 17.149], [9.944, 2.581, 12.163], [6.356, 9.006, 6.43], [0.539, 3.223, 8.226], [4.599, 8.04, 8.229], [4.842, 0.322, 12.76], [9.229, 4.526, 10.649], [0.719, 3.226, 16.816], [5.016, 5.669, 6.18], [3.93, 6.607, 8.656], [6.465, 8.559, 10.926], [1.248, 7.376, 9.504], [1.593, 5.79, 14.982], [9.648, 1.973, 6.497], [4.716, 5.544, 7.758], [0.705, 0.51, 10.958], [10.43, 6.488, 9.213], [6.643, 5.344, 6.096], [5.637, 10.237, 9.019], [2.336, 6.854, 8.413], [2.965, 3.714, 7.639], [6.07, 1.26, 8.651], [5.938, 2.251, 9.891], [3.8, 9.504, 15.383], [10.417, 3.417, 6.707], [4.815, 8.59, 6.7], [0.172, 6.123, 14.229], [9.85, 0.458, 8.74], [9.139, 9.381, 10.681], [4.734, 9.919, 14.11], [1.977, 2.22, 12.516], [1.228, 4.486, 11.463], [3.967, 4.629, 5.433], [7.546, 1.38, 8.004], [0.984, 8.976, 9.305], [5.575, 9.856, 10.635], [3.644, 0.997, 6.915], [3.87, 9.921, 6.485], [9.304, 4.615, 6.476], [5.315, 2.824, 15.918], [1.226, 3.705, 5.724], [9.033, 5.838, 9.723], [10.197, 4.167, 11.887], [8.76, 9.914, 6.658], [3.258, 1.998, 5.668], [10.43, 10.054, 9.912], [1.751, 7.248, 10.997], [4.126, 9.816, 11.546], [6.211, 0.395, 11.808], [4.061, 6.707, 12.798], [2.073, 2.758, 8.592], [0.464, 7.803, 16.692], [2.624, 9.283, 22.412], [7.741, 3.925, 18.46], [7.636, 8.022, 20.517], [0.872, 8.169, 22.697], [1.022, 7.997, 20.54], [0.872, 5.491, 20.179], [6.403, 5.358, 17.949], [6.64, 9.336, 16.428], [7.812, 2.791, 20.557], [2.71, 2.98, 18.661], [9.59, 8.489, 18.995], [2.603, 1.621, 20.074], [2.637, 6.733, 20.019], [4.316, 7.933, 20.547], [9.622, 0.256, 23.8], [7.871, 4.354, 24.226], [4.37, 4.353, 24.234], [9.483, 6.18, 15.378], [7.874, 1.548, 24.175], [0.874, 9.608, 24.224], [2.396, 8.96, 14.777], [6.06, 2.83, 18.63], [9.898, 5.739, 18.062], [9.621, 9.283, 22.411], [7.87, 9.605, 24.226], [4.371, 6.796, 24.177], [2.623, 5.503, 23.802], [9.619, 1.506, 22.216], [2.624, 0.252, 23.803], [0.869, 6.797, 24.169], [4.396, 2.284, 20.62], [0.868, 1.549, 24.173], [9.544, 1.651, 20.212], [9.697, 6.735, 20.053], [9.64, 3.142, 18.866], [6.122, 0.254, 23.802], [2.624, 4.034, 22.411], [7.87, 2.918, 22.7], [8.072, 0.321, 19.892], [6.118, 4.034, 22.413], [2.624, 1.506, 22.22], [4.372, 9.604, 24.23], [0.99, 4.104, 18.589], [6.116, 6.757, 22.22], [2.822, 10.345, 19.274], [6.119, 9.285, 22.41], [4.373, 5.446, 19.837], [9.621, 6.756, 22.216], [7.87, 8.169, 22.7], [6.12, 5.502, 23.804], [9.971, 1.8, 17.053], [2.717, 7.931, 18.246], [7.642, 9.136, 18.737], [8.25, 2.921, 16.819], [4.267, 9.314, 18.286], [0.874, 4.355, 24.226], [2.623, 6.757, 22.219], [4.375, 1.547, 24.179], [5.765, 10.336, 19.114], [7.873, 6.794, 24.17], [2.689, 6.669, 16.388], [6.097, 6.535, 20.04], [9.623, 4.032, 22.411], [4.372, 8.166, 22.701], [0.873, 2.918, 22.699], [9.623, 5.503, 23.799], [4.354, 5.612, 16.32], [6.226, 1.498, 20.094], [0.44, 10.611, 16.483], [4.371, 2.916, 22.703], [6.12, 1.508, 22.219], [0.23, 0.838, 18.867], [8.295, 10.54, 17.19], [4.405, 4.249, 18.014], [5.884, 7.856, 18.451], [6.165, 6.953, 16.498], [0.917, 2.654, 20.62], [5.885, 3.01, 11.781], [6.068, 2.954, 15.051], [7.963, 5.533, 19.995], [0.916, 9.383, 18.271], [3.776, 10.462, 16.675], [4.329, 8.125, 16.145], [8.388, 9.762, 15.082], [0.448, 7.568, 13.543], [7.771, 9.889, 16.163], [0.309, 0.411, 13.516], [4.264, 6.252, 10.196], [10.008, 5.025, 13.236], [0.108, 9.366, 14.824], [6.805, 3.105, 14.16], [2.547, 8.078, 12.626]]}, "notes_on_the_results": {"known_limit": "Where our DFT code holds a lanthanide's 4f shell in the core, it uses pslibrary's PAW files with an added f projector. That projector was set by agreement with VASP, so a repeat in VASP isn't wholly independent. "}, "run_times": ["melt and quench of 2 cells with the learned potential PET-MAD, 64 runs (165 atoms): 2,733 to 6,020 s each on 4 vCPUs (AMD EPYC).", "r²SCAN relaxation in our DFT code, 126 runs (165 atoms): 150 to 1,183 s each on 16 vCPUs (AMD EPYC, Intel Xeon).", "HSE06 single point in our DFT code, 4 runs (165 atoms): 540 to 1,807 s each on 16 vCPUs (AMD EPYC, Intel Xeon)."]}